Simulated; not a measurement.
{"what": "The least recoil energy that knocks HfF off a surface, as in sputtering and in the ion step of plasma atomic layer etching", "surface": "a rearranged form of bare monoclinic HfO₂(001), then modified (O replaced by 2 F: 1 in the cell, or 0.9 per nm²)", "kick": "It's given to the group HfF, led by its Hf, with ligands that it shared with its neighbours, along the outward normal. All its atoms get the same velocity, whereas a real collision usually hits one. Of a recoil of the Hf alone, only 90% would be the motion of the group as a whole, so its threshold could be quite different.", "series": "Other records change the material, its ending, the modifier, its coverage, the kicked atoms or the angle.", "method": "Born–Oppenheimer molecular dynamics in plane-wave PAW DFT, with r²SCAN in VASP, a cutoff of 400 eV and no dipole correction. It has Γ alone, Gaussian smearing of 0.08 eV, whose free energy it follows, and the PAW files F, Hf_pv and O.", "search": "The kicked atoms are given one common velocity, and the rest start still, at 0 K. Velocity Verlet moves them on VASP's forces, with no thermostat and a time step that keeps each move under about 0.1 Å. As bonds stretch, the electrons are solved again from spin-polarised starts, and a lower state is taken. A trial near the threshold then goes back to about where that state became the lower. The energy that it still gains is added to the outward motion of the kicked atoms and their ligands. A trial ends once the leading atom has turned back, or has come clear, with whatever it carries, by 2.5 Å more than the covalent radii's sum and at least 4 Å, or by 0.8 Å less once it's over the whole slab and pulled by under 0.2 eV/Å. One that does neither in 1.6 ps or 700 steps, or that nears the slab's next image, counts as not leaving. One that is clear counts as leaving if it has energy to spare. That is its kinetic energy along the normal, less the binding that remains and the numerical drift of the total energy, of which a hot molecule, or one with atoms that weren't kicked, is charged only its rise's share. The binding comes from the slab and the fragment calculated apart, each neutral and as it stands. Kicks are tried until one that takes it off and one that doesn't lie within 6%. That assumes that a stronger kick never does less, which can fail where the atom runs into others or can take them with it. Where that seemed likely, a weaker kick was tried too.", "limits": "This is one site and one direction, and counts only the first flight. What leaves is taken to be neutral, and the electrons stay in their lowest state that was found. Their total spin is free to change, which a real flight may be too quick for, and would then cost more. There are no vibrations, which would spread the threshold, and no spin–orbit coupling, which would lower it for a heavy open-shell atom. It isn't the ion energy at which sputtering begins, since an ion passes on only part of its energy, and that has to be turned outwards.", "check_against_measurements": "Three thresholds in r²SCAN were checked against electron-beam damage. A threshold's largest part is the energy to free an atom, which was checked by 24 elements' cohesive energies, without zero-point or spin–orbit terms. In r²SCAN those are a mean of 0.36 eV (6%) off, and the differences between elements 0.51 eV (25%), of which 94% have the right sign. The three thresholds meet the marks that were set beforehand, and those differences miss theirs, of 20%. Neither check has a surface of this sort, so it's unchecked.", "slab": "Hf₃₂F₂O₆₃, over 106 Å². The slab was cut from the bulk crystal, with 4 trilayers, of which the lowest is held. Its back is bare and relaxed. All that, and any count in its name, describes the surface as it was first made. A further search with nothing added, on learned potentials and then in DFT, found a rearranged form, which is the start here. Its energy against the first, in eV a cell, is -0.35 in r²SCAN+rVV10, -0.07 in RPBE and -0.15 in rev-vdW-DF2. Back bonds broken: 2 Hf–O. New ones: 2 Hf–O. A real surface needn't have this form. The modified layer is the lowest, in r²SCAN+rVV10 in our DFT code, of those that learned potentials proposed after 4,955 trial structures. A plasma leaves a layer that is less ordered, and often thicker. Its lattice is r²SCAN+rVV10's, from our DFT code. Its free atoms were relaxed in r²SCAN in VASP, to a largest force of 0.04 eV/Å.", "threshold_in_r²SCAN": {"eV": 18.6, "between_eV": [17.99, 18.98], "found": "where the spare energy vanishes, by interpolation", "the_Hf_leaves_just_above_it_as": "HfFO₂", "note": "After a kick of 17.99 eV, HfFO₂ comes clear, but too slowly along the normal to get away. It then still has 1.4 eV of sideways motion, and wasn't followed further, so it might bounce off, and a kick under this threshold remove it in the end."}, "the_kicked_atoms": {"about": "In r²SCAN, before the kick. Bonds are judged by distance, up to 1.25 times the covalent radii's sum, but none is counted between a compound's cations, and only one for an H on a non-metal. Bader's charges scatter by about 0.1 e between like atoms.", "kicked_mass_Da": 197.5, "depth_of_the_Hf_under_the_highest_atom_Å": 1.2, "bonds_to_the_rest_Å": {"Hf–O": [1.99, 1.99, 2.04, 2.12, 2.3], "F–Hf": [2.06]}, "bonds_within_the_group_Å": {"Hf–F": [2.28]}, "Bader_charges_e": {"the_kicked_Hf": 2.61, "the_whole_group": 1.84, "mean_of_the_atoms_that_hold_it": {"Hf": 2.6, "O": -1.28}}, "the_slab's_gap_on_these_k_points_eV": 4.29}, "frozen_removal_energy": {"about": "The energy to take the kicked atoms far away with every atom frozen, theirs and the slab's, as single points on the r²SCAN structure. The slab and the free atoms are each neutral, and each the lowest that a few starting spins led to. The other methods start from r²SCAN's electronic states, and only rVV10 has long-range dispersion. Nothing relaxes, so it's more than a desorption energy.", "eV": {"r²SCAN": 22.39, "r²SCAN+rVV10": 22.77, "PBEsol": 22.39, "RPBE": 19.86, "HSE06": 22.27}, "the_methods": "agree that it costs energy", "spread_eV": 2.91, "spread_%_of_r²SCAN's": 13.0, "moments_in_r²SCAN_μB": {"free HfF": 1, "the slab that is left": 3.0}}, "trials_in_r²SCAN": [{"kick_eV": 17.99, "outcome": "HfFO₂ comes clear, but would fall back", "after_fs": 398, "steps_calculated": 152, "highest_rise_of_the_group's_centre_Å": 5.49, "binding_that_remains_eV": 0.83, "spare_eV": -1.0, "gained_by_changes_of_spin_state_eV": 0.04, "drift_of_the_total_energy_%_of_the_kick": 3.5}, {"kick_eV": 18.98, "outcome": "HfFO₂ leaves", "after_fs": 283, "steps_calculated": 129, "highest_rise_of_the_group's_centre_Å": 5.67, "kinetic_energy_along_the_normal_eV": 1.39, "binding_that_remains_eV": 0.66, "spare_eV": 0.52, "gained_by_changes_of_spin_state_eV": 0.02, "drift_of_the_total_energy_%_of_the_kick": 2.3}, {"kick_eV": 31.64, "outcome": "HfFO₂ leaves", "after_fs": 138, "steps_calculated": 85, "highest_rise_of_the_group's_centre_Å": 5.62, "kinetic_energy_along_the_normal_eV": 14.32, "binding_that_remains_eV": 0.66, "spare_eV": 13.44, "gained_by_changes_of_spin_state_eV": 0.03, "drift_of_the_total_energy_%_of_the_kick": 1.0}], "the_slowest_flight_that_left": {"about": "In r²SCAN, after the kick of 18.98 eV. The rise, the kinetic energy and the pull are along the normal, for the centre of mass of the kicked atoms with any ligands that hung on them, less any that have broken away. Their moment is that within the PAW spheres, which hold only part of it.", "columns": ["fs", "rise_Å", "kinetic_energy_eV", "the_cell's_potential_energy_eV", "pull_back_eV_per_Å", "moment_μB"], "rows": [[13.65, 0.57, 16.69, 2.1, 6.05, 0.0], [24.95, 1.01, 13.96, 4.21, 6.18, 0.0], [39.68, 1.52, 11.11, 6.0, 4.63, 0.0], [55.91, 2.03, 9.21, 8.05, 3.31, 0.0], [73.56, 2.53, 6.91, 9.72, 5.82, 0.0], [95.94, 3.05, 4.54, 11.03, 3.17, 0.0], [120.42, 3.52, 3.27, 12.21, 2.22, 0.0], [151.15, 4.03, 2.29, 12.86, 1.95, 0.0], [185.5, 4.53, 1.96, 13.05, 2.29, 0.0], [226.62, 5.0, 1.35, 13.8, -1.44, 0.01], [271.46, 5.53, 1.45, 14.41, -1.03, 0.02]], "hardest_pull_eV_per_Å": 6.32, "at_a_rise_of_Å": 0.92, "as_HfFO₂_comes_clear": {"angle_from_the_normal_deg": 36, "kinetic_energy_of_its_sideways_motion_eV": 0.76, "kinetic_energy_of_its_rotation_and_vibration_eV": 1.31, "kinetic_energy_of_the_slab_eV": 1.63, "largest_move_of_an_atom_of_the_slab_Å": 1.13}}, "tests_of_the_method": {"The frozen removal energy in r²SCAN on a shifted 2×2 mesh": {"eV": 22.41, "difference_eV": 0.03, "difference_%": 0.1}}, "structure": {"about": "In Å, with atoms counted from 0.", "cell": [[10.179, 0.0, 0.0], [0.0, 10.368, 0.0], [0.0, 0.0, 24.3]], "symbols": ["O", "O", "O", "O", "O", "O", "O", "O", "Hf", "Hf", "Hf", "Hf", "Hf", "Hf", "Hf", "Hf", "O", "O", "O", "O", "O", "O", "O", "O", "O", "O", "O", "O", "O", "O", "O", "O", "Hf", "Hf", "Hf", "Hf", "Hf", "Hf", "Hf", "Hf", "O", "O", "O", "O", "O", "O", "O", "O", "O", "O", "O", "O", "O", "O", "O", "O", "Hf", "Hf", "Hf", "Hf", "Hf", "Hf", "Hf", "Hf", "O", "O", "O", "O", "O", "O", "O", "O", "O", "O", "O", "O", "O", "O", "O", "O", "Hf", "Hf", "Hf", "Hf", "Hf", "Hf", "Hf", "Hf", "O", "O", "O", "O", "O", "O", "O", "F", "F"], "positions": [[4.043, 3.686, 2.0], [4.043, 8.87, 2.0], [9.132, 3.686, 2.0], [9.132, 8.87, 2.0], [1.29, 1.035, 2.263], [1.29, 6.219, 2.263], [6.38, 1.035, 2.263], [6.38, 6.219, 2.263], [2.806, 4.949, 2.895], [2.806, 10.134, 2.895], [7.896, 4.949, 2.895], [7.896, 10.134, 2.895], [0.106, 2.399, 3.099], [0.106, 7.583, 3.099], [5.196, 2.399, 3.099], [5.196, 7.583, 3.099], [1.55, 3.67, 3.667], [1.55, 8.854, 3.667], [6.64, 3.67, 3.667], [6.64, 8.854, 3.667], [3.633, 1.3, 3.998], [3.633, 6.484, 3.998], [8.723, 1.3, 3.998], [8.723, 6.484, 3.998], [3.923, 3.98, 4.558], [3.913, 9.151, 4.596], [9.01, 3.976, 4.582], [9.001, 9.171, 4.606], [0.862, 1.609, 4.997], [0.863, 6.792, 5.006], [5.959, 1.598, 4.973], [5.957, 6.79, 4.994], [2.482, 2.804, 5.446], [2.456, 8.005, 5.479], [7.567, 2.795, 5.454], [7.549, 7.997, 5.464], [4.772, 0.218, 5.808], [4.738, 5.415, 5.81], [9.827, 0.253, 5.831], [9.841, 5.405, 5.825], [1.224, 4.158, 6.292], [1.22, 9.375, 6.299], [6.338, 4.19, 6.255], [6.327, 9.335, 6.304], [3.204, 1.278, 6.692], [3.168, 6.478, 6.731], [8.259, 1.276, 6.686], [8.279, 6.493, 6.736], [3.611, 3.831, 7.081], [3.551, 8.997, 7.208], [8.713, 3.838, 7.158], [8.666, 9.012, 7.218], [0.461, 1.029, 7.707], [0.42, 6.16, 7.698], [5.591, 0.986, 7.602], [5.503, 6.157, 7.687], [2.088, 4.944, 8.073], [2.056, 10.139, 8.083], [7.149, 4.932, 8.055], [7.157, 10.158, 8.116], [4.411, 2.405, 8.39], [4.265, 7.509, 8.528], [9.507, 2.494, 8.534], [9.356, 7.534, 8.465], [0.912, 3.656, 9.044], [0.747, 8.766, 8.923], [6.025, 3.526, 8.863], [5.766, 8.885, 8.957], [2.897, 1.267, 9.283], [2.729, 6.382, 9.4], [8.045, 1.281, 9.305], [7.783, 6.488, 9.355], [3.396, 3.841, 9.62], [3.057, 9.1, 9.876], [8.274, 4.0, 9.77], [8.146, 9.142, 9.895], [5.303, 1.578, 10.239], [5.032, 6.808, 10.367], [0.13, 1.772, 10.478], [-0.005, 6.71, 10.445], [1.963, 2.659, 10.747], [1.434, 8.087, 10.753], [6.783, 2.859, 10.835], [6.481, 8.109, 10.803], [4.086, 0.201, 10.927], [3.813, 5.217, 11.062], [9.036, 0.33, 10.983], [8.614, 5.653, 11.055], [0.344, 9.412, 11.629], [5.418, 9.396, 11.786], [2.851, 1.297, 11.908], [7.717, 1.385, 11.903], [7.588, 6.963, 11.982], [2.26, 4.247, 11.85], [5.445, 4.181, 11.514], [2.721, 7.005, 11.951], [8.152, 4.104, 12.258]], "held_atoms": [0, 1, 2, 3, 4, 5, 6, 7, 8, 9, 10, 11, 12, 13, 14, 15, 16, 17, 18, 19, 20, 21, 22, 23], "kicked_atoms": [85, 95], "direction_of_the_kick": [0, 0, 1], "moves_of_over_0.2_Å_by_the_end_of_the_trial_at_18.98_eV": {"O 44": [-0.22, 0.03, -0.1], "O 46": [-0.2, -0.04, -0.05], "O 48": [0.03, 0.15, 0.32], "O 54": [-0.15, 0.23, 0.06], "Hf 56": [0.1, 0.23, 0.19], "Hf 57": [0.03, 0.28, -0.01], "Hf 59": [-0.08, 0.23, -0.03], "Hf 60": [0.07, 0.34, 0.5], "Hf 61": [0.1, 0.19, 0.1], "Hf 62": [0.18, 0.23, 0.14], "O 64": [0.21, 0.14, 0.23], "O 65": [-0.16, 0.28, 0.16], "O 66": [0.22, 0.09, 0.28], "O 67": [-0.01, 0.33, 0.17], "O 69": [-0.12, 0.36, -0.01], "O 72": [0.03, -0.03, 0.45], "O 74": [0.42, -0.2, 0.42], "O 76": [0.09, 0.03, 0.22], "O 77": [-0.04, 0.38, 0.05], "O 78": [0.27, -0.24, -0.08], "O 79": [-0.18, 0.08, -0.07], "Hf 81": [0.04, -0.06, -0.28], "Hf 82": [0.38, -0.42, -0.02], "Hf 83": [-0.09, 0.26, 0.15], "Hf 85": [0.02, -1.5, 5.62], "Hf 86": [0.43, -0.35, 0.02], "Hf 87": [-0.17, 0.09, 0.13], "O 88": [0.44, -0.13, 0.2], "O 89": [0.0, 0.25, 0.26], "O 90": [0.16, 0.17, 0.21], "O 91": [0.47, -0.28, 0.01], "O 93": [1.25, -0.23, 3.09], "O 94": [-2.78, -1.82, 5.84], "F 95": [0.64, -1.88, 6.18], "F 96": [-1.08, 0.09, -0.3]}}, "run_times": ["r²SCAN relaxation in VASP (97 atoms): 873 s on 16 vCPUs (AMD EPYC).", "single point in VASP (r²SCAN), 7 runs (93 to 97 atoms): 111 to 953 s each on 16 vCPUs (AMD EPYC, Intel Xeon).", "single points of a free atom or molecule in VASP, in several spin states (r²SCAN), 4 runs (2 to 4 atoms): 133 to 249 s each on 16 vCPUs (AMD EPYC, Intel Xeon).", "a leg of a r²SCAN trajectory in VASP, 14 runs (97 atoms): 963 to 4,936 s each on 16 vCPUs (AMD EPYC, Intel Xeon).", "single points in VASP (r²SCAN, r²SCAN+rVV10, PBEsol, RPBE), 2 runs (95 to 97 atoms): 250 to 731 s each on 16 vCPUs (AMD EPYC).", "single points of a free atom or molecule in VASP, in several spin states (r²SCAN, r²SCAN+rVV10, PBEsol, RPBE) (2 atoms): 190 s on 16 vCPUs (AMD EPYC).", "r²SCAN single point in VASP, with Bader's charges by critic2 (97 atoms): 220 s on 16 vCPUs (AMD EPYC).", "single points in VASP (r²SCAN, HSE06), 2 runs (95 to 97 atoms): 937 to 2,563 s each on 16 vCPUs (AMD EPYC, Intel Xeon).", "single points of a free atom or molecule in VASP, in several spin states (r²SCAN, HSE06) (2 atoms): 207 s on 16 vCPUs (AMD EPYC)."]}